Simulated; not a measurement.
{"formula": "CaGa2As2O7", "space_group": "R32", "property": "phonon spectrum", "method": {"name": "harmonic phonons by finite displacements in r²SCAN", "program": "The DFT code for the forces and phonopy 4.13 for the dynamical matrices, with our own scripts for the force constants, their interpolation and the sums", "known_error": "In our tests of r²SCAN on insulators without moments, the highest optical frequency at Γ, without any longitudinal shift, was typically 1.3% from the measured one (91 crystals) and the entropy at 298 K 1.2% (62), with nine in ten within about 6 and 4%, but one soft polar mode was 30% too low. Those tests had phonopy's usual interpolation, and not this one, which hasn't been tested against measurement. It's least sure for the softest sound waves, which it can make too stiff or too soft, and so for the displacements, above all in layers, chains or molecules."}, "notes": ["The force constants are from frozen waves at 4 distinct wavevectors, on a superlattice that is at least 10 Å across. One further wave was calculated apart, and the interpolation doesn't use it.", "The LO–TO splitting is from Born charges and ε∞ found by perturbation theory with r²SCAN.", "The optical frequencies at Γ are without the shift of the longitudinal modes.", "The sums over the modes are given whether or not the crystal survives to each temperature, and leave out anharmonicity and thermal expansion.", "An instability between the calculated wavevectors could be missed, as could a weak one to a uniform strain.", "The Debye temperature is that of a Debye spectrum with the same mean frequency, and can lie far from the usual one, which rests on the sound waves.", "Wavevectors q are in the reciprocal axes of the conventional cell.", "The remaining notes are on the crystal's structure and ground state.", "The gap in r²SCAN is typically 20 to 30% too narrow, by our tests."], "structure": {"cell": {"a": 5.174, "c": 23.58}, "sites": [["Ca", "3a", 0, 0, 0], ["Ga", "6c", 0, 0, 0.425], ["As", "6c", 0, 0, 0.2317], ["O", "3b", 0, 0, 0.5], ["O", "18f", 0.0264, 0.3103, 0.2704]], "relaxed_in": "r²SCAN", "starting_structure": "a calculated one from the Open Quantum Materials Database"}, "values": {"has_imaginary_modes": false, "highest_frequency_cm-1": 979, "optical_frequencies_at_gamma_cm-1": [47, 47, 82, 82, 151, 154, 173, 173, 192, 192, 226, 228, 228, 281, 281, 286, 292, 292, 301, 308, 542, 542, 559, 563, 563, 618, 618, 620, 620, 629, 743, 755, 951], "highest_longitudinal_frequency_at_gamma_cm-1": 979, "frequencies_at_zone_boundary_cm-1": {"q = (0, 0, 3/2)": [28, 28, 43, 43, 82, 82, 99, 100, 162, 169, 169, 196, 196, 226, 226, 260, 282, 282, 289, 292, 292, 300, 313, 542, 542, 563, 563, 618, 618, 620, 620, 623, 631, 749, 758, 979], "q = (1/2, 0, 1/2)": [52, 69, 80, 87, 100, 113, 130, 137, 155, 156, 174, 183, 209, 218, 236, 238, 249, 251, 267, 281, 298, 317, 327, 547, 554, 568, 580, 591, 602, 607, 629, 684, 718, 737, 748, 942], "q = (0, 1/2, 1)": [53, 72, 73, 79, 94, 125, 128, 145, 153, 154, 170, 182, 210, 211, 233, 240, 247, 257, 281, 289, 296, 302, 331, 547, 555, 568, 581, 584, 603, 607, 630, 686, 713, 740, 745, 944]}, "dispersion_cm-1": {"(ζ, 0, 0)": {"ζ = 0": [0, 0, 0, 47, 49, 82, 92, 151, 154, 173, 185, 192, 203, 226, 228, 230, 281, 283, 286, 292, 301, 308, 324, 542, 545, 559, 563, 586, 617, 619, 620, 629, 737, 743, 755, 951], "ζ = 3/4*": [47, 52, 71, 79, 92, 101, 111, 129, 149, 163, 168, 180, 211, 222, 229, 241, 265, 267, 282, 287, 302, 315, 321, 547, 557, 560, 577, 585, 608, 613, 624, 661, 694, 744, 752, 956], "ζ = 3/2": [53, 72, 73, 79, 94, 125, 128, 145, 153, 154, 170, 182, 210, 211, 233, 240, 247, 257, 281, 289, 296, 302, 331, 547, 555, 568, 581, 584, 603, 607, 630, 686, 713, 740, 745, 944]}, "(ζ, ζ, 0)": {"ζ = 0": [0, 0, 0, 47, 49, 82, 92, 151, 154, 173, 185, 192, 203, 226, 228, 230, 281, 283, 286, 292, 301, 308, 324, 542, 545, 559, 563, 586, 617, 619, 620, 629, 737, 743, 755, 951], "ζ = 1/3*": [55, 80, 84, 109, 111, 120, 124, 129, 132, 161, 169, 171, 213, 215, 236, 240, 242, 258, 278, 291, 299, 303, 328, 541, 549, 575, 585, 587, 597, 609, 643, 687, 713, 739, 739, 941], "ζ = 1/2": [53, 72, 73, 79, 94, 125, 128, 145, 153, 154, 170, 182, 210, 211, 233, 240, 247, 257, 281, 289, 296, 302, 331, 547, 555, 568, 581, 584, 603, 607, 630, 686, 713, 740, 745, 944]}, "(0, 0, ζ)": {"ζ = 0": [0, 0, 0, 47, 47, 82, 82, 151, 158, 173, 173, 192, 192, 228, 228, 264, 281, 281, 288, 292, 292, 301, 308, 542, 542, 563, 563, 617, 617, 620, 620, 625, 629, 751, 755, 979], "ζ = 3/4*": [16, 19, 42, 52, 52, 68, 93, 135, 161, 170, 171, 186, 202, 223, 229, 262, 281, 283, 288, 291, 293, 301, 310, 542, 542, 563, 563, 617, 618, 620, 621, 624, 630, 750, 757, 979], "ζ = 3/2": [28, 28, 43, 43, 82, 82, 99, 100, 162, 169, 169, 196, 196, 226, 226, 260, 282, 282, 289, 292, 292, 300, 313, 542, 542, 563, 563, 618, 618, 620, 620, 623, 631, 749, 758, 979]}}, "density_of_states": {"bin_width_cm-1": 50, "percent_of_modes": [2, 12, 10, 9, 12, 12, 6, 0, 0, 0, 3, 11, 9, 3, 7, 1, 0, 0, 2, 1]}, "mean_frequency_cm-1": 355, "mean_frequency_by_element_cm-1": {"Ca": 189, "Ga": 254, "As": 236, "O": 442}, "debye_temperature_of_the_mean_frequency_K": 682, "widest_gap_cm-1": 210, "branch_groups": [{"branches": 23, "range_cm-1": [0, 331], "kinetic_energy_percent": {"O": 43, "Ga": 23, "As": 22, "Ca": 13}}, {"branches": 12, "range_cm-1": [541, 758], "kinetic_energy_percent": {"O": 85}}, {"branches": 1, "range_cm-1": [941, 979], "kinetic_energy_percent": {"O": 93}}], "zero_point_energy_meV_per_atom": 66.1, "vibrational_free_energy_meV_per_atom": {"50 K": 66, "100 K": 63, "200 K": 52, "298 K": 33, "600 K": -62, "1000 K": -242}, "vibrational_entropy_J_per_K_mol_atoms": {"50 K": 2.2, "100 K": 6.7, "200 K": 15.2, "298 K": 22.1, "600 K": 37.0, "1000 K": 49.1}, "isochoric_heat_capacity_J_per_K_mol_atoms": {"50 K": 4.1, "100 K": 9.3, "200 K": 15.4, "298 K": 19.0, "600 K": 23.0, "1000 K": 24.2}, "isochoric_specific_heat_at_298_K_J_per_g_K": 0.516, "mean_on_site_force_constant_N_per_m": {"Ca": 95, "Ga": 389, "As": 407, "O": 244}, "rms_displacement_along_one_axis_at_298_K_Å": {"Ca": 0.098, "Ga": 0.093, "As": 0.093, "O": 0.13}, "rms_displacement_along_one_axis_at_0_K_Å": {"Ca": 0.051, "Ga": 0.04, "As": 0.041, "O": 0.066}, "rms_displacement_by_axis_at_298_K_Å": {"Ca": {"c": 0.099, "perpendicular to c": 0.098}, "Ga": {"c": 0.104, "perpendicular to c": 0.086}, "As": {"c": 0.097, "perpendicular to c": 0.091}, "O": {"c": 0.129, "perpendicular to c": 0.13}}}, "ground_state": {"method": "r²SCAN", "program": "dft", "energy_above_hull_meV_per_atom": 21, "magnetic_order": "none"}, "notes_on_the_results": {"notes": ["For the interpolation, each force constant, apart from the dipoles' part, which is summed by Ewald's method, is shared among its pair's periodic images, with weights that fall as the seventh power of their distance, and the shares are then adjusted to meet Born and Huang's conditions of rotational invariance and zero stress. That leaves the modes at the superlattice's own wavevectors as they were calculated.", "Calculated apart, the lowest mode is 18 cm⁻¹ at q = (1/8, 0, 1/8), where the interpolation gives 17.", "The zone's boundary is listed only where a wave doubles the cell. The softest mode there has 41% of its kinetic energy on As, 25% on Ga and 25% on O, and moves the atoms mostly perpendicular to c.", "The dispersion's lines are in the reciprocal axes of the conventional cell, and run from Γ up to the wave that doubles the primitive cell. A point with * is interpolated, which is least sure for the lowest branches, and can make a real mode imaginary, or an imaginary one real. At ζ = 0 the longitudinal modes have their shift for that direction."]}, "run_times": {"this_property": ["r²SCAN single point, 16 runs (12 atoms): from 20 s to 35 s (both of those: 128 k-points) on 4 vCPUs (AMD EPYC), summing to 7.5 min.", "r²SCAN single point, 62 runs: from 11 s (24 atoms, 64 k-points) to 65 s (96 atoms, 12 k-points) on 16 vCPUs (AMD EPYC), summing to 30 min.", "r²SCAN DFPT permittivity and Born charges with their ground state (12 atoms, 49 k-points, further k-points of its own for the field's response): 8 s on 16 vCPUs (AMD EPYC).", "phonopy, phonon spectrum and thermal properties from given force constants (12 atoms): 4 s on 4 vCPUs (AMD EPYC).", "phonopy, phonon spectrum and thermal properties from given force constants (12 atoms): 16 s on 1 vCPU (Intel Xeon).", "phonopy, phonon density of states from given force constants (12 atoms): 6 s on 1 vCPU (Intel Xeon).", "phonopy, phonon dispersion from given force constants (12 atoms): 1 s on 1 vCPU (Intel Xeon).", "Together these used 8.6 vCPU-hours."]}}